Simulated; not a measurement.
{"formula": "C4H8Li2N8O10", "space_group": "P-1", "property": "refractive index and optical absorption", "method": {"name": "r²SCAN+rVV10 by independent particles, moved to HSE06's gap, without excitons, local fields, phonons or spin–orbit coupling", "program": "dft", "known_error": "In our tests on 54 crystals with direct gaps over 1.2 eV, it missed the refractive index measured below the gap by 3% on average, while Abbe numbers were about a quarter too high, and absorption near the edge was often only half the measured."}, "notes": ["Local fields would lower the index and the absorption most for light polarised perpendicular to its chains.", "The onsets share the error of HSE06's gap. In our tests on 150 semiconductors to which it gave 1 to 4 eV, HSE06 missed the measured gap by 0.3 eV on average, and was up to about 1 eV too narrow in ionic ones.", "Coordinates of k are in the reciprocal axes of the conventional cell.", "The remaining notes are on the crystal's structure and ground state.", "The gap in r²SCAN+rVV10 is typically 20 to 30% too narrow, by our tests."], "values": {"refractive_index_at_long_wavelengths": 1.78, "electronic_permittivity": 3.18, "refractive_index_at_589_nm": 1.84, "refractive_index_at_589_nm_by_polarisation": {"at 26° from a": 1.47, "at 46° from b": 1.93, "at 45° from c": 2.08}, "birefringence_at_long_wavelengths": 0.531, "birefringence_at_589_nm": 0.615, "abbe_number": 16, "onset_of_direct_absorption_at_1_per_μm_eV": 4.01, "onset_above_band_gap_eV": 0.29, "onset_of_direct_absorption_at_10_per_μm_eV": 4.01, "direct_absorption_at_589_nm_per_μm": 0, "efficiency_of_an_ideal_solar_cell_0.5_μm_thick_by_direct_absorption_percent": 0.0}, "structure": {"cell": {"a": 3.38, "b": 7.111, "c": 12.326, "alpha": 81.39, "beta": 84.36, "gamma": 91.46}, "sites": [["Li", "2i", 0.0335, 0.0647, 0.2061], ["C", "2i", 0.0349, 0.4061, 0.5278], ["C", "2i", 0.0697, 0.6731, 0.3578], ["O", "2i", 0.0291, 0.1907, 0.0546], ["O", "2i", 0.2256, 0.1208, 0.5552], ["O", "2i", 0.2878, 0.824, 0.1504], ["O", "2i", 0.4687, 0.4458, 0.8796], ["O", "2i", 0.4784, 0.8055, 0.7502], ["N", "2i", 0.0501, 0.1507, 0.6567], ["N", "2i", 0.2122, 0.2767, 0.4776], ["N", "2i", 0.2582, 0.5693, 0.2864], ["N", "2i", 0.3565, 0.6541, 0.1846], ["H", "2i", 0.1367, 0.8475, -0.0012], ["H", "2i", 0.2071, 0.2897, 0.0114], ["H", "2i", 0.4436, 0.2322, 0.3212], ["H", "2i", 0.4477, 0.6841, 0.8003]], "relaxed_in": "r²SCAN+rVV10", "starting_structure": "a calculated one from the Materials Cloud three-dimensional crystals database, as copied in the data set Massive Atomic Diversity"}, "ground_state": {"method": "r²SCAN+rVV10", "program": "dft", "energy_above_hull_meV_per_atom": 493, "magnetic_order": "none"}, "notes_on_the_results": {"notes": ["Every transition is moved up by 0.91 eV, which makes the least direct gap 4.01 eV, as in HSE06. The band gap in HSE06 is 3.71 eV, and without phonons nothing is absorbed between the two.", "The transition across r²SCAN+rVV10's least direct gap, at the zone-boundary point k = (0.5, −0.5, 0), is forbidden or nearly so: its Kane energy 2|p|²/m is under 0.01 eV. The first transition at that point whose mean Kane energy is 1 eV or more lies 0.45 eV higher. But absorption is strong just above that gap, so the transition across the least direct gap doesn't describe the edge.", "Some polarisation reaches 1 per μm at 4.01 eV, and at 5.49 eV all of them do, a spread of 1.49 eV. The first polarisation lies at 23° from b and the last at 28° from a, 85° apart.", "Up to 11 eV, the mean ε₂, smoothed by 0.1 eV, has 6 peaks, of which the lowest in energy and the most prominent are 3.2 at 4.1 eV, 5.6 at 4.6 eV, 2.8 at 6.2 eV and 2.0 at 7.5 eV."]}, "run_times": {"this_property": ["HSE06 single point with band energies (32 atoms, 42 k-points, bands at 7 k-points): 31 s on 16 vCPUs (AMD EPYC).", "r²SCAN+rVV10 single point with independent-particle optics (32 atoms, 56 k-points, 28-point k-mesh for the optics, 139 bands, k·p interpolation between the k-points): 21 s on 16 vCPUs (AMD EPYC).", "r²SCAN+rVV10 single point with independent-particle optics (32 atoms, 56 k-points, 1 k-point for the optics, 45 empty bands): 18 s on 16 vCPUs (AMD EPYC).", "Together these used 19 vCPU-minutes."]}}